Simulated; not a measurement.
{"formula": "La4Ir2Sb", "space_group": "Cmcm", "property": "plasma frequency and Fermi velocity", "method": {"name": "r²SCAN", "program": "The DFT code and BoltzTraP2 26.3.1", "known_error": "In our tests on 28 metals, its plasma frequencies missed the measured ones by 13% in the median and were mostly too high, most of all in the magnets Fe and FeSn, at 1.7 and 2.6 times the measured."}, "notes": ["BoltzTraP2 interpolated the bands from 2107 irreducible k-points. The sums over the Fermi surface are at 300 K, without spin–orbit coupling. The plasma frequency is Drude's, unscreened. All electrons are taken to have one mean free path λ, which isn't calculated. Correlations that make electrons heavier are left out.", "These are the figures of the magnetic order that is given, and can change much with that order."], "caution": "The crystal's structure or ground state is in some doubt; see the notes after the results.", "structure": {"cell": {"a": 4.369, "b": 14.005, "c": 13.981}, "sites": [["La", "4a", 0, 0, 0], ["La", "4c", 0, 0.4359, 0.25], ["La", "8f", 0, 0.271, 0.6095], ["Ir", "8f", 0, 0.37, 0.0603], ["Sb", "4c", 0, 0.1064, 0.25]], "relaxed_in": "r²SCAN", "starting_structure": "a calculated one from the Alexandria database"}, "values": {"plasma_frequency_eV": 1.62, "rms_fermi_velocity_1e5_m_per_s": 1.89, "resistivity_times_mean_free_path_1e-16_ohm_m2": 39.3, "lowest_plasma_frequency_eV": 1.13, "highest_plasma_frequency_eV": 2.16, "resistivity_times_mean_free_path_along_best_axis_1e-16_ohm_m2": 23.4, "resistivity_times_mean_free_path_along_worst_axis_1e-16_ohm_m2": 82.0}, "ground_state": {"method": "r²SCAN", "program": "dft", "energy_above_hull_meV_per_atom": 22, "magnetic_order": "antiferromagnetic"}, "notes_on_the_results": {"notes": ["The plasma frequency is 2.16 eV along a, 1.41 along c and 1.13 along b, with a root mean square of 1.62. On their own k-mesh, these sums have 0.86 states per eV and atom at the Fermi level.", "The resistivity times λ is 23.4 × 10⁻¹⁶ Ω m² along a, 46.6 along c and 82.0 along b, with a harmonic mean of 39.3.", "The remaining notes are on the crystal's structure and ground state.", "Another structure of this formula, one built by analogy with a form of La₄Ir₂Tl, in space group Pnma, lies 15 meV per atom below the crystal.", "Each spin is spread over several atoms or lies between them. The spin density's absolute value adds up to 0.55 μB per formula unit, and the moments within atomic spheres, without their signs, to 0.07. The state that counts as parallel spins has a net moment of 0.60 μB per formula unit. DFT often gives a metal weak moments that the real one lacks, so this one's may not be real.", "Another opposed order of its spins, which wasn't relaxed, may lie as low, and would have somewhat different moments and bands."]}, "run_times": {"this_property": ["r²SCAN single point with band energies, 26 runs (28 atoms, 108 k-points, spin-polarised): from 2.6 min (bands at 61 k-points) to 25 min (bands at 160 k-points) on 16 vCPUs (Intel Xeon), summing to 3.4 h.", "BoltzTraP2, band interpolation and Boltzmann transport, 6 runs (28 atoms, 24 bands): from 3 s (28 irreducible k-points) to 43 s (2,107 irreducible k-points) on 16 vCPUs, summing to 76 s.", "Together these used 55 vCPU-hours."]}}